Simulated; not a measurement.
{"formula": "NiGa2O4", "space_group": "Imma", "property": "shifts of the vibrations at Γ with pressure", "method": {"name": "harmonic modes at Γ, from force constants by displacements in r²SCAN+U, in cells with 2% less and more volume, with the shape and atoms relaxed, in the same magnetic order", "program": "The DFT code, with our own scripts for the modes and their slopes", "known_error": "We haven't tested a magnet's slopes against measurement, but in 14 insulators without moments, half of 62 measured slopes, all under 10 cm⁻¹ per GPa, were met within 0.4."}, "notes": ["A Grüneisen parameter is −d ln ν/d ln V, and a slope is that times the frequency over the bulk modulus, both at zero pressure and 0 K.", "In our tests, two codes' Grüneisen parameters differed by up to 0.15 for lines above 170 cm⁻¹, and mostly by up to 0.4 for those from 90 to 150, and none under 90 was compared. For a line near 90 cm⁻¹ that pressure softens fast, they were −5.9 and −4.4.", "Polar modes are taken at their transverse frequencies.", "The remaining notes are on the crystal's structure and ground state.", "In our tests on oxides of divalent Mn or Ni, the gap in r²SCAN with a U was mostly too narrow, by up to 1.8 eV.", "r²SCAN+U can choose the wrong magnetic order, or give one to a crystal that really has none."], "caution": "The crystal's structure or ground state is in some doubt; see the notes after the results.", "values": {"highest_mode_slope_cm-1_per_GPa": 5.1, "highest_mode_gruneisen_parameter": 1.49, "least_gruneisen_parameter_of_modes_from_50_cm-1": 0.04, "modes": [{"frequency_cm-1": 147, "symmetry": "Au", "allowed_in": "neither Raman nor infrared", "gruneisen_parameter": 1.2, "slope_cm-1_per_GPa": 0.8, "kinetic_energy_and_motion": "Ga 75%, Ni 20%"}, {"frequency_cm-1": 155, "symmetry": "B2u", "allowed_in": "infrared", "gruneisen_parameter": 0.6, "slope_cm-1_per_GPa": 0.5, "kinetic_energy_and_motion": "Ga 68%, Ni 23%"}, {"frequency_cm-1": 160, "symmetry": "B3u", "allowed_in": "infrared", "gruneisen_parameter": 0.6, "slope_cm-1_per_GPa": 0.4, "kinetic_energy_and_motion": "Ni 66%, Ga 25%"}, {"frequency_cm-1": 183, "symmetry": "B2u", "allowed_in": "infrared", "gruneisen_parameter": 0.37, "slope_cm-1_per_GPa": 0.3, "kinetic_energy_and_motion": "Ga 91%"}, {"frequency_cm-1": 191, "symmetry": "B3u", "allowed_in": "infrared", "gruneisen_parameter": 0.04, "slope_cm-1_per_GPa": 0.0, "kinetic_energy_and_motion": "Ni 48%, Ga 36%, O 16%"}, {"frequency_cm-1": 192, "symmetry": "B1u", "allowed_in": "infrared", "gruneisen_parameter": 0.23, "slope_cm-1_per_GPa": 0.2, "kinetic_energy_and_motion": "Ga 61%, Ni 27%"}, {"frequency_cm-1": 205, "symmetry": "B3g", "allowed_in": "Raman", "gruneisen_parameter": 0.83, "slope_cm-1_per_GPa": 0.8, "kinetic_energy_and_motion": "Ga 84%, O 16%"}, {"frequency_cm-1": 210, "symmetry": "B2g", "allowed_in": "Raman", "gruneisen_parameter": 0.85, "slope_cm-1_per_GPa": 0.8, "kinetic_energy_and_motion": "Ga 85%"}, {"frequency_cm-1": 211, "symmetry": "Ag", "allowed_in": "Raman", "gruneisen_parameter": 0.86, "slope_cm-1_per_GPa": 0.9, "kinetic_energy_and_motion": "Ga 85%, O 15%"}, {"frequency_cm-1": 230, "symmetry": "Au", "allowed_in": "neither Raman nor infrared", "gruneisen_parameter": 1.3, "slope_cm-1_per_GPa": 1.4, "kinetic_energy_and_motion": "Ni 71%, Ga 24%"}, {"frequency_cm-1": 234, "symmetry": "B1u", "allowed_in": "infrared", "gruneisen_parameter": 1.28, "slope_cm-1_per_GPa": 1.4, "kinetic_energy_and_motion": "Ni 61%, Ga 37%"}, {"frequency_cm-1": 336, "symmetry": "B1g", "allowed_in": "Raman", "gruneisen_parameter": 1.51, "slope_cm-1_per_GPa": 2.4, "kinetic_energy_and_motion": "O 100%; stretches Ga–O"}, {"frequency_cm-1": 338, "symmetry": "B3u", "allowed_in": "infrared", "gruneisen_parameter": 1.1, "slope_cm-1_per_GPa": 1.8, "kinetic_energy_and_motion": "Ga 74%, Ni 23%"}, {"frequency_cm-1": 343, "symmetry": "B2u", "allowed_in": "infrared", "gruneisen_parameter": 1.31, "slope_cm-1_per_GPa": 2.1, "kinetic_energy_and_motion": "Ni 49%, Ga 39%"}, {"frequency_cm-1": 344, "symmetry": "B1u", "allowed_in": "infrared", "gruneisen_parameter": 1.08, "slope_cm-1_per_GPa": 1.8, "kinetic_energy_and_motion": "Ga 68%, Ni 31%"}, {"frequency_cm-1": 346, "symmetry": "B2g", "allowed_in": "Raman", "gruneisen_parameter": 1.38, "slope_cm-1_per_GPa": 2.2, "kinetic_energy_and_motion": "O 100%"}, {"frequency_cm-1": 350, "symmetry": "B1g", "allowed_in": "Raman", "gruneisen_parameter": 1.26, "slope_cm-1_per_GPa": 2.1, "kinetic_energy_and_motion": "O 100%"}, {"frequency_cm-1": 351, "symmetry": "B3g", "allowed_in": "Raman", "gruneisen_parameter": 1.41, "slope_cm-1_per_GPa": 2.3, "kinetic_energy_and_motion": "O 100%; stretches Ga–O"}, {"frequency_cm-1": 365, "symmetry": "Ag", "allowed_in": "Raman", "gruneisen_parameter": 1.3, "slope_cm-1_per_GPa": 2.2, "kinetic_energy_and_motion": "O 100%"}, {"frequency_cm-1": 371, "symmetry": "B1u", "allowed_in": "infrared", "gruneisen_parameter": 1.0, "slope_cm-1_per_GPa": 1.8, "kinetic_energy_and_motion": "Ga 60%, Ni 39%"}, {"frequency_cm-1": 390, "symmetry": "B2u", "allowed_in": "infrared", "gruneisen_parameter": 1.56, "slope_cm-1_per_GPa": 2.9, "kinetic_energy_and_motion": "O 68%, Ga 31%; stretches Ga–O"}, {"frequency_cm-1": 393, "symmetry": "B3u", "allowed_in": "infrared", "gruneisen_parameter": 1.8, "slope_cm-1_per_GPa": 3.3, "kinetic_energy_and_motion": "O 68%, Ni 27%"}, {"frequency_cm-1": 409, "symmetry": "B1u", "allowed_in": "infrared", "gruneisen_parameter": 1.64, "slope_cm-1_per_GPa": 3.2, "kinetic_energy_and_motion": "O 72%, Ni 17%"}, {"frequency_cm-1": 420, "symmetry": "Au", "allowed_in": "neither Raman nor infrared", "gruneisen_parameter": 1.62, "slope_cm-1_per_GPa": 3.2, "kinetic_energy_and_motion": "O 90%"}, {"frequency_cm-1": 430, "symmetry": "B3u", "allowed_in": "infrared", "gruneisen_parameter": 1.45, "slope_cm-1_per_GPa": 3.0, "kinetic_energy_and_motion": "O 89%"}, {"frequency_cm-1": 462, "symmetry": "B2u", "allowed_in": "infrared", "gruneisen_parameter": 1.34, "slope_cm-1_per_GPa": 2.9, "kinetic_energy_and_motion": "O 89%; stretches Ga–O"}, {"frequency_cm-1": 470, "symmetry": "B2g", "allowed_in": "Raman", "gruneisen_parameter": 1.93, "slope_cm-1_per_GPa": 4.3, "kinetic_energy_and_motion": "O 88%; stretches Ga–O"}, {"frequency_cm-1": 501, "symmetry": "Ag", "allowed_in": "Raman", "gruneisen_parameter": 1.69, "slope_cm-1_per_GPa": 4.0, "kinetic_energy_and_motion": "O 89%; stretches Ga–O"}, {"frequency_cm-1": 508, "symmetry": "B3g", "allowed_in": "Raman", "gruneisen_parameter": 1.49, "slope_cm-1_per_GPa": 3.6, "kinetic_energy_and_motion": "O 89%; stretches Ga–O"}, {"frequency_cm-1": 520, "symmetry": "Au", "allowed_in": "neither Raman nor infrared", "gruneisen_parameter": 1.2, "slope_cm-1_per_GPa": 2.9, "kinetic_energy_and_motion": "O 99%"}, {"frequency_cm-1": 537, "symmetry": "B1u", "allowed_in": "infrared", "gruneisen_parameter": 1.15, "slope_cm-1_per_GPa": 2.9, "kinetic_energy_and_motion": "O 97%"}, {"frequency_cm-1": 557, "symmetry": "B3u", "allowed_in": "infrared", "gruneisen_parameter": 2.36, "slope_cm-1_per_GPa": 6.2, "kinetic_energy_and_motion": "O 90%; stretches Ga–O"}, {"frequency_cm-1": 582, "symmetry": "B2g", "allowed_in": "Raman", "gruneisen_parameter": 1.66, "slope_cm-1_per_GPa": 4.6, "kinetic_energy_and_motion": "O 97%; stretches Ga–O"}, {"frequency_cm-1": 590, "symmetry": "B1u", "allowed_in": "infrared", "gruneisen_parameter": 2.16, "slope_cm-1_per_GPa": 6.0, "kinetic_energy_and_motion": "O 90%; stretches Ga–O"}, {"frequency_cm-1": 606, "symmetry": "Ag", "allowed_in": "Raman", "gruneisen_parameter": 1.64, "slope_cm-1_per_GPa": 4.7, "kinetic_energy_and_motion": "O 96%; stretches Ga–O"}, {"frequency_cm-1": 621, "symmetry": "B2u", "allowed_in": "infrared", "gruneisen_parameter": 1.9, "slope_cm-1_per_GPa": 5.6, "kinetic_energy_and_motion": "O 90%; stretches Ga–O"}, {"frequency_cm-1": 636, "symmetry": "B3g", "allowed_in": "Raman", "gruneisen_parameter": 1.59, "slope_cm-1_per_GPa": 4.8, "kinetic_energy_and_motion": "O 95%; stretches Ga–O"}, {"frequency_cm-1": 705, "symmetry": "B1u", "allowed_in": "infrared", "gruneisen_parameter": 1.59, "slope_cm-1_per_GPa": 5.3, "kinetic_energy_and_motion": "O 99%; stretches Ga–O"}, {"frequency_cm-1": 726, "symmetry": "Ag", "allowed_in": "Raman", "gruneisen_parameter": 1.49, "slope_cm-1_per_GPa": 5.1, "kinetic_energy_and_motion": "O 100%; stretches Ga–O"}], "bulk_modulus_GPa": 212, "percent_change_of_axes_for_1_percent_of_volume": {"a": 0.36, "b": 0.33, "c": 0.31}}, "structure": {"cell": {"a": 5.79, "b": 5.909, "c": 8.256}, "sites": [["Ni", "4c", 0.25, 0.25, 0.25], ["Ga", "4a", 0, 0, 0], ["Ga", "4e", 0, 0.25, 0.6328], ["O", "8h", 0, 0.0066, 0.2369], ["O", "8i", 0.2352, 0.25, 0.0005]], "relaxed_in": "r²SCAN+U (U = 2.4 eV on Ni)", "starting_structure": "a calculated one from the Materials Project"}, "ground_state": {"method": "r²SCAN+U", "program": "dft", "energy_above_hull_meV_per_atom": 6, "magnetic_order": "antiferromagnetic"}, "notes_on_the_results": {"notes": ["A separate calculation of its harmonic spectrum, by frozen waves, found no imaginary mode at its own wavevectors.", "The remaining notes are on the crystal's structure and ground state.", "The crystal lies 6 meV per atom above another structure of this formula, one from OQMD in space group P4_122."]}, "run_times": {"this_property": ["r²SCAN+U relaxation in a fixed cell, 6 runs (28 atoms, 150 k-points, spin-polarised): from 22 s (2 steps) to 43 s (4 steps) on 16 vCPUs (AMD EPYC), summing to 3.1 min.", "r²SCAN+U finite-difference Γ-point phonons with their ground state, 3 runs (28 atoms, 72 k-points, spin-polarised): 3.5 to 10 min each on 16 vCPUs, summing to 20 min.", "Together these used 6.2 vCPU-hours."]}}